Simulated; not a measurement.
{"formula": "K2LaSbTe4", "space_group": "P2/m", "property": "refractive index and optical absorption", "method": {"name": "r²SCAN+rVV10 by independent particles, moved to HSE06's gap, without excitons, local fields, phonons or spin–orbit coupling", "program": "dft", "known_error": "In our tests on 54 crystals with direct gaps over 1.2 eV, it missed the refractive index measured below the gap by 3% on average, while Abbe numbers were about a quarter too high, and absorption near the edge was often only half the measured."}, "notes": ["The onsets share the error of HSE06's gap. In our tests on 150 semiconductors to which it gave 1 to 4 eV, HSE06 missed the measured gap by 0.3 eV on average, and was up to about 1 eV too narrow in ionic ones.", "Coordinates of k are in the reciprocal axes of the conventional cell.", "The remaining notes are on the crystal's structure and ground state.", "The gap in r²SCAN+rVV10 is typically 20 to 30% too narrow, by our tests.", "With spin–orbit coupling a gap in r²SCAN+rVV10 is usually too narrow, so it needn't be nearer the real one than the gap without."], "caution": "Some of these results are doubtful; see the notes after them.", "structure": {"cell": {"a": 7.971, "b": 4.571, "c": 8.514, "beta": 108.01}, "sites": [["K", "1a", 0, 0, 0], ["K", "1e", 0.5, 0.5, 0], ["La", "1f", 0, 0.5, 0.5], ["Sb", "1g", 0.5, 0, 0.5], ["Te", "2m", 0.2501, 0, 0.7173], ["Te", "2n", 0.2731, 0.5, 0.2882]], "relaxed_in": "r²SCAN+rVV10", "starting_structure": "a calculated one from the Alexandria database"}, "values": {"refractive_index_at_long_wavelengths": 2.97, "electronic_permittivity": 8.79, "refractive_index_at_589_nm": 3.89, "refractive_index_at_589_nm_by_polarisation": {"nearly perpendicular to the ab plane": 3.21, "at 4° from a": 4.06, "along b": 4.32}, "birefringence_at_long_wavelengths": 0.383, "birefringence_at_589_nm": 1.103, "abbe_number": null, "onset_of_direct_absorption_at_1_per_μm_eV": 2.01, "onset_above_band_gap_eV": 0.34, "onset_of_direct_absorption_at_10_per_μm_eV": 2.31, "direct_absorption_at_589_nm_per_μm": 1.6, "efficiency_of_an_ideal_solar_cell_0.5_μm_thick_by_direct_absorption_percent": 18.8}, "ground_state": {"method": "r²SCAN+rVV10", "program": "dft", "energy_above_hull_meV_per_atom": 17, "magnetic_order": "none"}, "notes_on_the_results": {"notes": ["Every transition is moved up by 0.26 eV, which makes the least direct gap 1.88 eV, as in HSE06. The band gap in HSE06 is 1.68 eV, and without phonons nothing is absorbed between the two.", "The transition across r²SCAN+rVV10's least direct gap, at the zone-boundary point k = (0.5, 0, 0), is allowed: its Kane energy 2|p|²/m is 1.52 eV, as a mean over polarisations.", "Some polarisation reaches 1 per μm at 1.90 eV, and at 2.25 eV all of them do, a spread of 0.34 eV. The first polarisation lies nearly perpendicular to the bc plane and the last along c, 84° apart.", "Up to 9 eV, the mean ε₂, smoothed by 0.1 eV, has peaks of 16 at 3.2 eV and 6.6 at 5.8 eV.", "Light of 589 nm lies above the direct gap, so the index there is the real part of a complex one, which we haven't tested and which can change fast with the wavelength. The mean index rises by 1.0034 from 656 to 486 nm, for an Abbe number of 2.9, which doesn't count, since the crystal absorbs at or near those wavelengths.", "Sunlight (AM1.5G) offers 23.1 mA/cm² above the band gap of 1.68 eV, of which a film 500 nm thick on a mirror, with no reflection at its front, absorbs 14.9 by direct transitions. With only the radiative loss of a perfect absorber with that gap, a film's efficiency would be 18.8%.", "If p, d or f levels of Sb and Te form a band edge, spin–orbit coupling mixes them, which can shrink the spread between polarisations. r²SCAN+rVV10 misplaces the f levels of La, so the transitions from or to them are unreliable.", "Spin–orbit coupling, which is left out, narrows the least direct gap by 0.21 eV, and may move the onsets by as much. The absorption at 589 nm could then be much stronger."]}, "run_times": {"this_property": ["HSE06 single point with band energies (8 atoms, 54 k-points, bands at 10 k-points): 44 s on 16 vCPUs (Intel Xeon).", "r²SCAN+rVV10 single point with independent-particle optics (8 atoms, 54 k-points, 117 bands, k·p interpolation between the k-points): 77 s on 4 vCPUs (Intel Xeon).", "r²SCAN+rVV10 single point with independent-particle optics (8 atoms, 54 k-points, 1 k-point for the optics, 30 empty bands): 38 s on 4 vCPUs (Intel Xeon).", "Together these used 19 vCPU-minutes."]}}